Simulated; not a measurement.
{"property": "capture of carriers at a defect's level", "host": "quartz-type GeO₂", "formula": "GeO2", "space_group": "P3_121", "defect": "Mg on a site of Ge", "symbol": "Mg_Ge", "level": "(0/-1)", "method": "Every value is calculated by DFT, and not measured, in our plane-wave PAW DFT code. Each is under its method's name: the screened hybrid HSE06; DD-r²SCAN, which is r²SCAN with a share of 1/ε∞ = 0.339 of unscreened exact exchange; the middle-range hybrid HISS; or plain r²SCAN, whose gap is too narrow. The cell has 126 sites, on r²SCAN's lattice, with one mean-value k-point and smooth cutoffs centred on 510 eV (HSE06 and HISS) and 540 eV (DD-r²SCAN and r²SCAN). Each charge's start came from a search of many sites, shapes and spins in r²SCAN and HSE06, on an earlier build. HSE06 relaxed those starts. To find two states that a downhill path joins, one charge's structure is then given the other charge and relaxed. Each method relaxed both states at those spins, and followed each along the line through the minima, with closed shells kept unpolarised. Lower electronic states were searched for at both minima's structures, and not at the other points. The points take a looser SCF tolerance than the default, which moved a test's energy by under 0.2 meV. Where the carrier leaves its orbital on the defect, the difference of the two curves is extended as a straight line. Levels have Kumagai and Oba's correction (Phys. Rev. B 89, 195205), and count from that method's own band edges. The ions beyond the cell are added, as a second vibration that a point charge displaces, to the relaxation energies, Huang–Rhys factors, light, barriers and cross-sections. Cross-sections follow Alkauskas, Yan and Van de Walle (Phys. Rev. B 90, 075202), on each method's anharmonic curves. All take HSE06's electron–phonon coupling with the bands within 26 meV of the edge, uncorrected for the cell's charge, and a point charge's Sommerfeld factor at HSE06's harmonic mean mass. That analysis is by our own code. There is no spin–orbit coupling, dispersion term, vibrational entropy or narrowing of the gap by vibrations.", "lab_check": {"result": "This kind missed most of the marks that were set before it was compared with measurements. Only its levels passed. The figures are HSE06's, mostly for Si, Ge and GaN, and no gate oxide or silicon nitride was checked.", "levels": "Passed in HSE06 and DD-r²SCAN, and missed in the other two. 55 of 57 were found, and missed by 0.13 eV on average (10% of the gap), and by up to 0.67. DD-r²SCAN's missed by 0.13, HISS's by 0.18 and r²SCAN's by 0.28. Differences within a host missed by 0.14 eV, which is 90% of their mean size, though those over 0.2 eV had the right sign in 93% of pairs. The only three in oxides (Ga₂O₃ and ZnO) were all about 0.4 eV too shallow (34 to 71% of their depth). HSE06's gaps of GaN and AlN are 8% too narrow, and the other hybrids' 5 to 16% too wide. Oxides' gaps may be further off.", "relaxation_energies": "Missed. 20 were too large by 0.17 eV on average (53% of the measured mean), as an offset and not a factor, and the other hybrids' were larger still. In GaN about 0.07 eV of that comes from how the measured ones are defined. Changes within a host were good to 28%, and those over 0.1 eV had the right sign in 96% of pairs. Ten phonon energies were 37% too low, largely as they leave out the ions beyond the cell.", "light": "Missed. All 16 energies were too low, by 0.45 eV on average (17%; DD-r²SCAN's missed by 12% and HISS's by 11%) and by up to 1.3 in ZnO, though changes over 0.2 eV within a host all had the right sign. Ten widths in GaN were within 11% on average, but their order was unreliable.", "cross_sections": "Missed badly. 30 of 44 got a value. The 16 that release under three times their relaxation energy were off by a median factor of 10, and by up to 10⁵. The other 14 were off by a median factor of about 6,000, and by up to 10¹⁰ or more, nearly all too low, as were all 7 at attractive centres.", "barriers": "Missed. The cross-sections' own had a value for only 11, which missed by 0.02 eV on average, or as much as their size. Of the 16 classical barriers on the curves, 8 were under 0.1 eV, and the rest were 0.12 to 2.3 eV. So a high barrier or a small cross-section here doesn't show that the real capture is slow."}, "known_error": "A random sample, of 69 levels of 25 defects, was repeated in HSE06 in a cell about twice as large, at one k-point. In gaps over 2 eV the levels moved by 0.3% of the gap on average, the relaxation energies by 1.5% of their mean and the barriers by 5% of theirs. In narrower gaps those were 1.3%, 7% and 27%, the last mostly in a few cases. Cross-sections typically moved under twofold, but at worst by over 10⁵ (in Ge). By the later, fuller set of those repeats, about one in nine distances between the minima, and one in seven Huang–Rhys factors, moved by 10% or more. Searching 26 crossings in all coordinates changed their barriers by about 20% of their mean, and lowered 5 by over 0.1 eV. In a small cell, VASP's HSE06 repeated 172 sums of the two relaxation energies to 0.3% of their mean in the wider gaps, and to 0.5% in the narrower. In one more it ended in another electronic state, and was 55% higher. A barrier that rests on an extended curve is rough. Searching 61 defects again, with three times the random moves, found a lower state at 7 of their 183 stable charges (4%).", "definitions": "Q is the mass-weighted distance along the straight line from the higher charge's minimum (x = 0) to the lower's (x = 1). A charge's relaxation energy is its energy at the other's structure above its own minimum. Its phonon energy is from the cell's curvature along Q about that minimum, and its Huang–Rhys factor counts the phonons in its relaxation. A barrier on the curves is the least classical energy at which the two states meet, with the carrier at its band's edge. Tunnelling or a crossing off the line can make a real activation energy far lower, and a repulsive centre's field adds to it. Marcus's is (released − λ)²/4λ, for the mean relaxation energy λ, where the two are within twofold. A capture is inverted if it releases more than the final charge's relaxation energy. Light's energies are vertical ones, between the level and that band's edge. They're given where they lie in the gap and both charges keep the carrier on the defect, and don't show that it glows. A width is at half height, for a Gaussian. It takes one vibration along the line for all those in the cell, and so is narrower than they would give wherever soft and stiff ones both take part. A cross-section is for direct capture by many phonons alone, into one final structure, and is the coefficient over √(3kT/m), with the density-of-states mass. It leaves out capture through excited or hydrogen-like states, other vibrations, Auger capture and light, so a real one can be far larger. The carrier is taken to be in its band, though many oxides trap holes by themselves. A host's atom between the sites, with an empty site beside it, has sometimes just swung aside by about 1 Å, with its bonds whole. A small v is a vacancy.", "notes_with_values_in_HSE06_unless_they_name_another_method": ["Some of these results are doubtful; see the notes after them."], "band_gap_eV": {"HSE06": 5.58, "DD-r²SCAN": 7.82, "HISS": 6.91, "r²SCAN": 4.22}, "level_above_valence_band_eV": {"HSE06": 5.32, "DD-r²SCAN": 6.68, "HISS": 6.28, "r²SCAN": 4.21}, "distance_between_the_minima_u½Å": {"HSE06": 6.19, "DD-r²SCAN": 6.75, "HISS": 6.7, "r²SCAN": 6.05}, "longest_move_of_an_atom_Å": {"HSE06": 0.83, "DD-r²SCAN": 0.94, "HISS": 0.93, "r²SCAN": 0.78}, "part_of_each_relaxation_energy_from_ions_beyond_the_cell_eV": 0.29, "states": [{"charge": 0, "net_spin_μB": 0, "structure_in_HSE06": "One O lies between the sites, with 2 Ge at 1.75 to 1.79 Å. One O lies between the sites, with 1 O at 1.43 Å, 1 Ge at 1.82 Å and 1 Mg at 2.12 Å. One Mg lies between the sites, with 4 O at 1.87 to 2.22 Å. A 4-fold site of Ge is empty, 2.96 Å from the O, 1.34 Å from the O and 1.18 Å from the Mg. A 2-fold site of O is empty, 1.30 Å from the O, 1.52 Å from the O and 1.54 Å from the Mg. A 2-fold site of O is empty, 1.58 Å from the O, 3.85 Å from the O and 4.13 Å from the Mg.", "relaxation_energy_eV": {"HSE06": 2.4, "DD-r²SCAN": 2.74, "HISS": 2.76, "r²SCAN": 2.19}, "phonon_energy_meV": {"HSE06": 25, "DD-r²SCAN": 26, "HISS": 26, "r²SCAN": 24}, "Huang_Rhys_factor": {"HSE06": 89.0, "DD-r²SCAN": 96.0, "HISS": 97.0, "r²SCAN": 84.0}}, {"charge": -1, "net_spin_μB": 1, "structure_in_HSE06": "One O lies between the sites, with 1 O at 1.43 Å, 1 Ge at 1.82 Å and 1 Mg at 2.23 Å. One Mg lies between the sites, with 5 O at 1.89 to 2.24 Å. A 4-fold site of Ge is empty, 1.38 Å from the O and 1.20 Å from the Mg. A 2-fold site of O is empty, 4.07 Å from the O and 4.04 Å from the Mg. The two empty sites are 4.42 Å apart. Those two atoms are 2.23 Å apart. Of the host's other atoms, these have drawn together: Ge–O from 3.39 to 2.17 Å.", "relaxation_is_a_rough_one_from_an_extended_curve_in": "HSE06, DD-r²SCAN, HISS and r²SCAN", "relaxation_energy_eV": {"HSE06": 1.99, "DD-r²SCAN": 2.52, "HISS": 2.39, "r²SCAN": 2.1}, "phonon_energy_meV": {"HSE06": 28, "DD-r²SCAN": 29, "HISS": 29, "r²SCAN": 27}, "Huang_Rhys_factor": {"HSE06": 63.0, "DD-r²SCAN": 80.0, "HISS": 76.0, "r²SCAN": 71.0}}], "electron_capture": {"reaction": "Mg_Ge(0) + e⁻ → Mg_Ge(-1)", "centre": "neutral", "energy_released_eV": {"HSE06": 0.27, "DD-r²SCAN": 1.14, "HISS": 0.64, "r²SCAN": 0.01}, "barrier_rests_on_an_extended_curve_in": "DD-r²SCAN and r²SCAN", "Marcus's_barrier_eV": {"HSE06": 0.42, "DD-r²SCAN": 0.21, "HISS": 0.36, "r²SCAN": 0.53}, "absorbed_light_that_frees_the_carrier_eV": {"HSE06": 2.67, "DD-r²SCAN": 3.89, "HISS": 3.4, "r²SCAN": 2.19}, "direct_multiphonon_cross_section_at_300_K_cm²": {"HSE06": 5.5e-22, "DD-r²SCAN": 7.4e-18, "HISS": 1.2e-21, "r²SCAN": 3.7e-23}, "its_range_among_the_hybrids_in_decades": 4.1, "in_HSE06": {"coupling_eV_per_u½Å": 0.11, "coupling_taken_at": "Mg_Ge(-1)", "Sommerfeld_factor_at_300_K": 1.0, "coefficient_at_300_K_cm³_per_s": 9.9e-15, "cross_section_cm²": {"150 K": "under 1e-24", "450 K": 2.1e-19}, "its_activation_energy_near_300_K_eV": 0.46}}, "hole_capture": {"reaction": "Mg_Ge(-1) + h⁺ → Mg_Ge(0)", "centre": "attractive", "energy_released_eV": {"HSE06": 5.32, "DD-r²SCAN": 6.68, "HISS": 6.28, "r²SCAN": 4.21}, "barrier_on_the_curves_eV": {"DD-r²SCAN": "over 2.5", "HISS": "over 2.5"}, "Marcus's_barrier_eV": {"HSE06": 1.11, "DD-r²SCAN": 1.56, "HISS": 1.33, "r²SCAN": 0.5}, "emitted_light_eV": {"HSE06": 2.91, "DD-r²SCAN": 3.94, "HISS": 3.52, "r²SCAN": 2.02}, "its_width_at_0_K_eV": {"HSE06": 0.58, "DD-r²SCAN": 0.59, "HISS": 0.59, "r²SCAN": 0.55}, "doubts_on_the_cross_section": "An attractive centre often captures much faster through its hydrogen-like states.", "direct_multiphonon_cross_section_at_300_K_cm²": {"HSE06": "under 1e-24", "DD-r²SCAN": "under 1e-24", "HISS": "under 1e-24", "r²SCAN": 6.7e-23}, "in_HSE06": {"coupling_eV_per_u½Å": 0.015, "coupling_taken_at": "Mg_Ge(-1)", "Sommerfeld_factor_at_300_K": 57.0}}, "agreement_between_methods": {"the_level_lies": {"in the gap's upper half": "HSE06, DD-r²SCAN, HISS and r²SCAN"}, "the_lower_barrier_on_the_curves_is": {"the electron's": "HSE06, DD-r²SCAN, HISS and r²SCAN"}, "the_electron's_capture_is": {"not inverted": "HSE06, DD-r²SCAN, HISS and r²SCAN"}, "the_hole's_capture_is": {"inverted": "HSE06, DD-r²SCAN, HISS and r²SCAN"}, "range_of_λ_among_the_hybrids_as_percent_of_its_mean": 18}, "atoms_in_HSE06": {"orbital_that_takes_the_carrier": "By Löwdin's projections at x = 0.43 and one k-point, which can make like atoms differ, it has 32% on Ge1 (mostly s), 9% on O2 (mostly p) and 7% on O6 (mostly p), and 11% on the half of the atoms that is furthest from the defect.", "bonds_and_near_distances_that_change_most_Å_from_0_to_-1": ["O2–Mg1 2.558 → 2.072", "Ge1–O2 1.789 → 2.174", "Ge1–O6 1.705 → 1.841", "O1–Mg1 2.124 → 2.235", "Ge1–O9 1.730 → 1.804", "Ge1–O8 1.735 → 1.789"], "columns": "atom | place at x = 0, in Å from the defect's middle | move to x = 1, in Å | moments at x = 0 and 1, in μB | Bader charges likewise", "nearest_atoms": ["O1 | 0.67 -1.10 0.78 | 0.12 -0.19 0.09 | 0.00 0.01 | -0.72 -0.71", "Mg1 | 0.82 -0.51 -1.25 | -0.04 0.06 0.06 | 0.00 0.01 | 1.76 1.75", "O3 | 0.29 -2.46 0.99 | 0.00 -0.15 0.07 | 0.00 0.00 | -0.61 -0.63", "Ge1 | -1.43 2.56 -0.55 | -0.08 0.11 0.19 | 0.00 0.48 | 2.61 1.95", "Ge2 | -0.48 0.09 1.53 | 0.14 -0.07 -0.08 | 0.00 0.02 | 2.56 2.52", "O4 | -0.02 -1.95 -2.08 | 0.01 0.01 0.05 | 0.00 0.00 | -1.38 -1.38", "O5 | 2.66 -0.84 -1.16 | -0.02 0.07 -0.03 | 0.00 0.00 | -1.39 -1.38", "O7 | 0.23 0.95 -2.81 | 0.01 0.00 -0.04 | 0.00 0.00 | -1.36 -1.35", "O8 | -0.06 3.34 -1.26 | -0.02 0.01 0.09 | 0.00 0.03 | -1.28 -1.28", "O9 | -2.50 2.04 -1.81 | 0.06 0.06 0.01 | 0.00 0.07 | -1.30 -1.29", "O10 | -4.13 5.86 0.65 | -0.16 0.22 0.21 | 0.00 0.01 | -1.31 -1.30"]}, "curves_in_HSE06": {"columns": "x | Q in u½Å | the cell's energy in eV above its own minimum, of Mg_Ge(0) | of Mg_Ge(-1). Brackets mark a point that the curve leaves out, as one charge's electrons are changing their state there or before it, and a dash one that wasn't obtained.", "points": ["-0.84 | -5.17 | 2.604 | (3.438)", "-0.63 | -3.90 | 1.415 | (2.272)", "-0.43 | -2.68 | 0.626 | (1.501)", "-0.24 | -1.46 | 0.172 | (1.056)", "0.00 | 0.00 | 0.000 | (0.871)", "0.14 | 0.88 | 0.053 | (0.875)", "0.29 | 1.77 | 0.199 | (0.874)", "0.43 | 2.65 | 0.426 | 0.754", "0.57 | 3.53 | 0.727 | 0.518", "0.71 | 4.42 | 1.103 | 0.261", "0.86 | 5.30 | 1.561 | 0.071", "1.00 | 6.19 | 2.110 | 0.000", "1.20 | 7.45 | 3.062 | 0.164", "1.39 | 8.58 | 4.085 | 0.612", "1.58 | 9.76 | 5.311 | 1.408", "1.78 | 10.98 | (6.791) | 2.608"]}, "host_crystal": {"primitive_cell_Å": ["4.9873 0.0000 0.0000", "-2.4936 4.3191 0.0000", "0.0000 0.0000 5.6746"], "supercell_matrix": [[0, 1, -2], [2, -1, 0], [-3, -2, 0]], "nearest_image_Å": 12.4, "means_over_directions_in_r²SCAN": {"optical_permittivity": 2.95, "static_permittivity": 5.92, "mean_longitudinal_optical_phonon_meV": 88}, "masses_of_one_band_and_valley_in_HSE06": {"electron": {"density_of_states": 0.41, "harmonic_mean": 0.41}, "hole": {"density_of_states": 10.0, "harmonic_mean": 4.3}}}, "notes_on_the_results": {"notes_with_values_in_HSE06_unless_they_name_another_method": ["In Mg_Ge(0), Mg has left its site.", "This Mg_Ge(-1) lies 2.86 eV above the lowest that was found at that charge, and so is metastable. The level between the two charges' lowest states is at 2.46 eV from the valence band's edge.", "In Mg_Ge(-1), Mg has left its site.", "In Mg_Ge(-1) the parts have moved apart.", "In HSE06, DD-r²SCAN, HISS and r²SCAN an atom moves by over 0.6 Å, so one straight vibration describes the change only roughly."]}, "run_times": ["HSE06 relaxation and search for lower electronic states in our DFT code, 4 runs (126 atoms): 19 to 43 s each on one H100.", "HSE06 in our DFT code: both charges' relaxations, the points of both curves, and the searches for lower electronic states (126 atoms): 162 s on one H100.", "HSE06 relaxation of the perfect supercell, and band edges in the primitive cell, in our DFT code (126 atoms): 12 s on one H100.", "HSE06 electron–phonon couplings with the band edges in our DFT code (126 atoms): 81 s on one H100.", "DD-r²SCAN in our DFT code: both charges' relaxations, the points of both curves, and the searches for lower electronic states (126 atoms): 242 s on one H100.", "DD-r²SCAN relaxation of the perfect supercell, and band edges in the primitive cell, in our DFT code (126 atoms): 15 s on one H100.", "HISS in our DFT code: both charges' relaxations, the points of both curves, and the searches for lower electronic states (126 atoms): 246 s on one H100.", "HISS relaxation of the perfect supercell, and band edges in the primitive cell, in our DFT code (126 atoms): 29 s on one H100.", "r²SCAN in our DFT code: both charges' relaxations, the points of both curves, and the searches for lower electronic states (126 atoms): 740 s on 32 vCPUs (AMD EPYC 9755).", "r²SCAN relaxation of the perfect supercell, and band edges in the primitive cell, in our DFT code (126 atoms): 13 s on 32 vCPUs (AMD EPYC)."]}